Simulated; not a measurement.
{"formula": "W2Ru5GaB2", "space_group": "P4/mbm", "property": "Mössbauer parameters", "of": {"nucleus": "99Ru"}, "method": {"name": "r²SCAN", "program": "dft", "known_error": "In our tests its isomer shifts missed 11 measured ones by 0.06 mm/s on average, of a range of 1.9."}, "notes": ["The parameters are for atoms at rest. Velocities are for the γ ray of 89.4 keV. The coupling is eQVzz, for the excited level's tabulated quadrupole moment Q of +231 mb (Stone, IAEA, INDC(NDS)-0833, 2021). A site's number counts its element's sites in the structure's order.", "The isomer shift is against Ru metal, from the density at the nucleus by a straight line that is fitted to the measured shifts of 11 sites. Four of those are complex ions, which we calculated in salts of our own choice. We haven't compared this nucleus's calculated couplings with measured ones.", "Spin–orbit coupling is left out, which can move the gradients at and beside W. In our tests it moved some heavy elements' by next to nothing, and Bi's in Bi₂Se₃ by over half."], "structure": {"cell": {"a": 9.253, "c": 2.892}, "sites": [["W", "4g", 0.1784, 0.6784, 0], ["Ru", "2c", 0, 0.5, 0.5], ["Ru", "8j", 0.0675, 0.2162, 0.5], ["Ga", "2a", 0, 0, 0], ["B", "4g", 0.3747, 0.8747, 0]], "relaxed_in": "r²SCAN", "starting_structure": "a calculated one from the Alexandria database"}, "values": {"sites": {"Ru1": {"isomer_shift_mm_per_s": -0.09, "quadrupole_coupling_mm_per_s": 0.24, "Vzz_1e21_V_per_m2": 3.04, "asymmetry": 0.05, "Vzz_axis": "along c"}, "Ru2": {"isomer_shift_mm_per_s": -0.25, "quadrupole_coupling_mm_per_s": 0.24, "Vzz_1e21_V_per_m2": 3.13, "asymmetry": 0.52, "Vzz_axis": "at right angles to c"}}, "mean_isomer_shift_mm_per_s": -0.22}, "ground_state": {"method": "r²SCAN", "program": "dft", "energy_above_hull_meV_per_atom": 0, "magnetic_order": "none"}, "notes_on_the_results": {"notes": ["By Löwdin's projections, Ru1's d orbitals hold 7.21 electrons, and dxy + dx²−y² − (dxz + dyz)/2 − dz² is +0.02, with z along the axis of Vzz; Ru2's d orbitals hold 7.31 electrons, and dxy + dx²−y² − (dxz + dyz)/2 − dz² is +0.04, with z along the axis of Vzz. These counts move charge from anions to cations, so they compare only between sites with like neighbours, and to about 0.03 electron. A positive imbalance makes Vzz more positive, but uneven p orbitals, which aren't counted, often outweigh it."]}, "run_times": {"this_property": ["r²SCAN single point with electric field gradients, 2 runs (20 atoms): 38 s (750 k-points) and 43 s (352 k-points) on 16 vCPUs (Intel Xeon).", "r²SCAN single point (20 atoms, 352 k-points): 24 s on 16 vCPUs (Intel Xeon).", "Together these used 28 vCPU-minutes."]}}